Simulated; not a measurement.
{"formula": "SrCd2Br6·8H2O", "space_group": "P2_12_12", "property": "Bader charges", "method": {"name": "r²SCAN+rVV10, with Bader's analysis of the density", "program": "our DFT code", "known_error": "In our tests on over 100 crystals, our DFT code's and VASP's mean charges of an element differed by 0.01 e in the median, and by about 0.3 e at most, in perchlorates, where our DFT code's match a calculation with all the electrons."}, "notes": ["Sites are numbered by element in the order of the structure's list, and are given only where an element's atoms differ by 0.05 e or more.", "A Bader charge is not an oxidation state: in a salt it's usually smaller, and in an alloy it also counts how the atoms share the space.", "Our own script averages the atoms' charges, and gives any maximum of the density on a bond between two like atoms of a non-metal or metalloid to those atoms.", "The remaining notes are on the crystal's structure and ground state.", "The gap in r²SCAN+rVV10 is typically 20 to 30% too narrow, by our tests."], "values": {"mean_charges_e": {"Sr": 1.72, "Cd": 1.09, "O": -1.26, "H": 0.62, "Br": -0.62}, "charges_of_unlike_sites_e": {"Br1": -0.67, "Br2": -0.59, "Br3": -0.59}, "mean_basin_volumes_Å3": {"Sr": 16.8, "Cd": 17.1, "O": 17.1, "H": 2.0, "Br": 35.2}}, "structure": {"cell": {"a": 4.09, "b": 24.38, "c": 8.687}, "sites": [["Sr", "2a", 0, 0, 0.1904], ["Cd", "4c", -0.0163, 0.6967, 0.3562], ["O", "2a", 0, 0, 0.484], ["O", "2b", 0, 0.5, 0.01], ["O", "4c", -0.0039, 0.4387, 0.7048], ["O", "4c", 0.0129, 0.0887, 1.0159], ["O", "4c", 0.0016, 0.649, 0.8825], ["H", "4c", 0.0983, 0.973, 0.5524], ["H", "4c", -0.0328, 0.4357, 0.5939], ["H", "4c", 0.0213, 0.9102, 0.9052], ["H", "4c", -0.0011, 0.4007, 0.7445], ["H", "4c", 0.2037, 0.3609, 0.933], ["H", "4c", -0.0194, 0.4689, 0.08], ["H", "4c", 0.0053, 0.6887, 0.8699], ["H", "4c", 0.1932, 0.115, 1.037], ["Br", "4c", -0.032, 0.5854, 0.3089], ["Br", "4c", -0.0192, 0.8124, 0.4215], ["Br", "4c", -0.0143, 0.7848, 0.847]], "relaxed_in": "r²SCAN+rVV10", "starting_structure": "a measured one from the Crystallography Open Database"}, "ground_state": {"method": "r²SCAN+rVV10", "program": "our DFT code", "energy_above_hull_meV_per_atom": 0, "magnetic_order": "none"}, "run_times": {"this_property": ["Our DFT code, r²SCAN+rVV10 single point with Bader charges (66 atoms, 56 k-points): 51 s on 16 vCPUs (AMD EPYC)."]}}